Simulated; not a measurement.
{"formula": "Tm5Co4Si14", "space_group": "P2_1/c", "property": "plasma frequency and Fermi velocity", "method": {"name": "r²SCAN", "program": "Our DFT code and BoltzTraP2 26.3.1", "known_error": "In our tests on 28 metals, its plasma frequencies missed the measured ones by 13% in the median and were mostly too high, most of all in the magnets Fe and FeSn, at 1.7 and 2.6 times the measured."}, "notes": ["BoltzTraP2 interpolated the bands from 4598 irreducible k-points. The sums over the Fermi surface are at 300 K, without spin–orbit coupling. The plasma frequency is Drude's, unscreened. All electrons are taken to have one mean free path λ, which isn't calculated. Correlations that make electrons heavier are left out.", "These are the figures of the magnetic order that is given, and can change much with that order.", "The remaining notes are on the crystal's structure and ground state.", "Tm is calculated as trivalent, with its 4f electrons held in the core, so their moment and levels are left out. Its PAW file is pslibrary's, regenerated with an added f projector that was set by agreement with VASP.", "r²SCAN can give a metal moments that are too large, or that the real one lacks, and can choose the wrong order."], "caution": "The crystal's structure or ground state is in some doubt; see the notes after the results.", "structure": {"cell": {"a": 12.291, "b": 7.734, "c": 7.67, "beta": 98.74}, "sites": [["Tm", "2a", 0, 0, 0], ["Tm", "4e", 0.3639, 0.2477, 0.342], ["Tm", "4e", 0.3642, 0.7491, 0.3393], ["Co", "4e", 0.0003, 0.6277, 0.8714], ["Co", "4e", 0.2489, 0.5002, 0.5603], ["Si", "4e", 0, 0.1641, 0.3362], ["Si", "4e", 0.1771, 0.0059, 0.7686], ["Si", "4e", 0.1768, 0.2263, 0.5496], ["Si", "4e", 0.1774, 0.506, 0.8175], ["Si", "4e", 0.1769, 0.7261, 0.0375], ["Si", "4e", 0.4435, 0.0004, 0.6136], ["Si", "4e", 0.439, 0.0004, 0.108]], "relaxed_in": "r²SCAN", "starting_structure": "a measured one from the Crystallography Open Database"}, "values": {"plasma_frequency_eV": 1.91, "rms_fermi_velocity_1e5_m_per_s": 2.8, "resistivity_times_mean_free_path_1e-16_ohm_m2": 42.4, "lowest_plasma_frequency_eV": 0.96, "highest_plasma_frequency_eV": 2.24, "resistivity_times_mean_free_path_along_best_axis_1e-16_ohm_m2": 29.3, "resistivity_times_mean_free_path_along_worst_axis_1e-16_ohm_m2": 126, "spin_polarisation_of_current_percent": 21}, "ground_state": {"method": "r²SCAN", "program": "our DFT code", "energy_above_hull_meV_per_atom": 0, "magnetic_order_without_4f_moments": "ferromagnetic", "kind_of_order_is_decided_in_this_method": false}, "notes_on_the_results": {"notes": ["The plasma frequency is 0.96 eV at 2° from the normal to the bc plane and 2.24 across that direction, with a root mean square of 1.91.", "The resistivity times λ is 29.3 × 10⁻¹⁶ Ω m² along b, 34.9 at 3° from c and 126 at 3° from the normal to the bc plane, with a harmonic mean of 42.4.", "The mean plasma frequency is 1.48 eV for the majority spin and 1.20 eV for the minority spin, which add in squares. In these sums the two spins have 0.17 and 0.11 states per eV and atom, with root-mean-square velocities of 2.79 and 2.80 × 10⁵ m/s. With one relaxation time, the current's spin polarisation is 21%, in favour of the majority spin.", "The remaining notes are on the crystal's structure and ground state.", "The magnetic order is undecided, since the lowest states are too close to rank with confidence."]}, "run_times": {"this_property": ["Our DFT code, r²SCAN single point with band energies, 40 runs (46 atoms, 140 k-points, spin-polarised): from 2.0 min (bands at 38 k-points) to 8.5 min (bands at 160 k-points) on 16 vCPUs, summing to 3.2 h.", "BoltzTraP2, band interpolation and Boltzmann transport, 5 runs (46 atoms): from 3 s (19 bands, 38 irreducible k-points) to 14 s (22 bands, 1,632 irreducible k-points) on 4 vCPUs (Intel Xeon), summing to 28 s.", "BoltzTraP2, band interpolation and Boltzmann transport (46 atoms, 22 bands, 4,598 irreducible k-points): 64 s on 32 vCPUs (Intel Xeon).", "Together these used 52 vCPU-hours."]}}